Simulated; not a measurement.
{"formula": "K2InCl4F", "space_group": "P4/mmm", "property": "band gap", "method": {"name": "HSE06, without phonons or spin–orbit coupling, but for the values that name the coupling", "program": "dft"}, "values": {"band_gap_eV": 4.86, "gap_type": "indirect", "valence_top_at": "Z", "conduction_bottom_at": "Γ", "least_direct_gap_eV": 4.91, "least_direct_gap_at": "Γ", "band_gap_with_spin_orbit_eV": 4.86}, "structure": {"cell": {"a": 7.132, "c": 4.225}, "sites": [["K", "2e", 0, 0.5, 0.5], ["In", "1a", 0, 0, 0], ["Cl", "4j", 0.2466, 0.2466, 0], ["F", "1b", 0, 0, 0.5]], "relaxed_in": "r²SCAN+rVV10", "starting_structure": "a calculated one, made by putting other elements into a structure from the Materials Project or the Crystallography Open Database and relaxing it with the learned potential PET-OMat"}, "ground_state": {"method": "r²SCAN+rVV10", "program": "dft", "energy_above_hull_meV_per_atom": 0, "band_gap_eV": 4.0, "magnetic_order": "none"}, "notes_on_the_results": {"notes": ["Spin–orbit coupling doesn't change the gap in r²SCAN on this structure, and so is taken not to change HSE06's."], "on_the_method": {"known_error": "In our tests on ten ionic halides to which it gave 4 to 6 eV, HSE06 was 1.1 to 2.6 eV narrower than the measured band gap."}}, "run_times": {"this_property": ["HSE06 single point with band energies (8 atoms, 45 k-points, bands at 3 k-points): 12 s on 16 vCPUs (Intel Xeon).", "r²SCAN single point, 2 runs (8 atoms): 4 s (48 k-points) and 9 s (180 k-points) on 4 vCPUs.", "r²SCAN single point with band energies, 2 runs (8 atoms, 48 k-points): 9 s (bands at 12 k-points) and 11 s (bands at 48 k-points) on 4 vCPUs (Intel Xeon).", "r²SCAN+SOC single point with band energies (8 atoms, 48 k-points, with a search for the band edges over many further k-points): 6 s on 16 vCPUs (AMD EPYC).", "Together these used 7.0 vCPU-minutes.", "Of these, the runs added for a study of the band edges with spin–orbit coupling (methods run: r²SCAN, r²SCAN+SOC) used 3.8 vCPU-minutes.", "A calculation may also rest on runs that weren't added for it."]}}